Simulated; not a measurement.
{"formula": "HfTi2Sn", "space_group": "P4/mmm", "property": "Mössbauer parameters", "of": {"nucleus": "119Sn"}, "method": {"name": "r²SCAN", "program": "dft", "known_error": "In our tests its isomer shifts missed 27 measured ones by 0.12 mm/s on average, and its splittings were typically a quarter off, and too large for tin(II)."}, "notes": ["The parameters are for atoms at rest. Velocities are for the γ ray of 23.87 keV. The splitting has the sign of eQVzz, for the excited level's tabulated quadrupole moment Q of −132 mb (Stone, IAEA, INDC(NDS)-0833, 2021).", "The hyperfine field rests on the calculated magnetic order, leaves out its orbital and dipolar parts, and isn't given as a value. At Sb in Pd₂MnSb it was 15% too large (Phys. Rev. C 13, OSTI 7362589).", "The isomer shift is against CaSnO₃ or SnO₂, from the density at the nucleus by a straight line that is fitted to the measured shifts of 27 sites. How well it ranks similar crystals hasn't been tested.", "Spin–orbit coupling is left out, which can move the gradients at and beside Hf and Sn. In our tests it moved some heavy elements' by next to nothing, and Bi's in Bi₂Se₃ by over half.", "The gradients are those of the magnetic state, whose order, uneven filling of the orbitals or slight distortion can give a site a gradient or an asymmetry that the structure's symmetry forbids.", "The remaining notes are on the crystal's structure and ground state.", "r²SCAN can give a metal moments that are too large, or that the real one lacks, and can choose the wrong order."], "values": {"sites": {"Sn": {"isomer_shift_mm_per_s": 1.46, "quadrupole_splitting_mm_per_s": -0.18, "Vzz_1e21_V_per_m2": 2.18, "asymmetry": 0, "Vzz_axis": "along c", "contact_hyperfine_field_T": null}}}, "structure": {"cell": {"a": 4.427, "c": 3.928}, "sites": [["Hf", "1a", 0, 0, 0], ["Ti", "2e", 0, 0.5, 0.5], ["Sn", "1c", 0.5, 0.5, 0]], "relaxed_in": "r²SCAN", "starting_structure": "a calculated one from the Alexandria database"}, "ground_state": {"method": "r²SCAN", "program": "dft", "energy_above_hull_meV_per_atom": 41, "magnetic_order": "antiferromagnetic"}, "notes_on_the_results": {"notes": ["At Sn the calculation gives a contact hyperfine field of zero.", "By Löwdin's projections, Sn's valence shell holds 1.31 s and 3.31 p electrons, of which the p orbital along the axis of Vzz holds 1.07 electrons, and the two across it 1.12 each on average. These counts move charge from anions to cations, so they compare only between sites with like neighbours, and to about 0.03 electron. In our tests an imbalance of under 0.2 electron followed the gradient poorly. In a few test crystals an s electron was worth about +3.6 mm/s of shift, and a p electron −0.4.", "The remaining notes are on the crystal's structure and ground state.", "Another structure of this formula, one from Alexandria in space group Cmcm, lies 30 meV per atom below the crystal."]}, "run_times": {"this_property": ["r²SCAN single point with electric field gradients, 2 runs (8 atoms, spin-polarised): 34 s (1,210 k-points) and 52 s (2,700 k-points) on 16 vCPUs (Intel Xeon).", "r²SCAN single point (8 atoms, 576 k-points, spin-polarised): 74 s on 4 vCPUs (Intel Xeon).", "Together these used 28 vCPU-minutes."]}}